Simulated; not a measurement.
{"formula": "Eu3VO6", "space_group": "Cmc2_1", "property": "orbital make-up of the electronic states", "method": {"name": "r²SCAN, with Löwdin's projections of the states", "program": "our DFT code", "known_error": "In our tests on 61 crystals, our DFT code and VASP agreed within 0.05 eV on a centre and 1 point on a share nine times in ten, but another choice of orbitals often changes a share by 10 to 60% of itself, and typically moves a centre by 0.1 eV, or by 0.3 for an early metal's d and 0.7 for a metal's p."}, "notes": ["Our DFT code projects the states on free atoms' orbitals, made orthogonal by Löwdin's method, and our own script averages over energy, so counts and shares are approximate.", "A shell's centre is the mean energy of the middle 80% of its filled states, over all its element's atoms, and its marks are the means around their 10% and 90% points. Its count includes its share of the bonds, so a formally empty shell has one too.", "What a shell has below the lowest energy that is counted, as in the 2s bands of N, O and F, is left out, so its count can be short.", "Energies are from the Fermi level, and states are counted down to −12 eV. A shell may have gaps between its marks, so its centre is a mean and needn't be a level. Weight in a distant band can pull a mark far out, and the centre too.", "Densities of states are of both spins, and are converged to about 5%, except beside narrow peaks and in dips. Those at the Fermi level are averaged over about 0.1 eV, so beside a steep edge they take in its tail.", "The rest of the states lies in shells that aren't named, such as most elements' outer s, or in no orbital, as between the atoms. Most metals' empty p shells aren't projected on, so their neighbours' counts and shares take in part of that weight.", "The d shell of Eu is wide enough to take in part of the neighbours' states, so its weight in the filled states and at the Fermi level can be too high.", "These states are calculated without spin–orbit coupling, which would split Eu 4f.", "The remaining notes are on the crystal's structure and ground state.", "r²SCAN can make the volume of a compound of divalent Eu 5% too small. It also binds trivalent Eu too weakly, by about 0.6 eV for each Eu atom beyond its usual error, in our test against measurement.", "r²SCAN can choose the wrong magnetic order in a metal."], "caution": "The crystal's structure or ground state is in some doubt; see the notes after the results.", "values": {"filled_shells": {"Eu 5d": {"electrons_per_atom": 1.0, "centre_eV": -4.76, "lower_mark_eV": -6.5, "upper_mark_eV": -3.0}, "Eu 4f": {"electrons_per_atom": 6.6, "centre_eV": -0.58, "lower_mark_eV": -1.1, "upper_mark_eV": -0.2}, "V 3d": {"electrons_per_atom": 3.0, "centre_eV": -6.28, "lower_mark_eV": -6.8, "upper_mark_eV": -2.9}, "O 2p": {"electrons_per_atom": 4.8, "centre_eV": -4.89, "lower_mark_eV": -6.5, "upper_mark_eV": -3.4}}, "states_at_the_fermi_level_per_eV_per_atom": 0.96, "mean_states_per_eV_per_atom_in_ranges_from_the_fermi_level": {"−1.5 to 0 eV": 1.34, "−0.3 to 0 eV": 0.89, "0 to 0.3 eV": 0.38, "0 to 1.5 eV": 0.36}, "shares_at_the_fermi_level_percent": {"Eu 4f": 85, "V 3d": 6, "O 2p": 6, "Eu 5d": 2, "the rest": 1}, "states_at_the_fermi_level_per_eV_per_atom_of_its_element": {"Eu 5d": 0.074, "Eu 4f": 2.74, "V 3d": 0.59, "O 2p": 0.089}}, "structure": {"cell": {"a": 9.215, "b": 11.691, "c": 5.65}, "sites": [["Eu", "4a", 0, 0.0985, 0], ["Eu", "8b", 0.1976, 0.3994, 0.0296], ["V", "4a", 0, 0.3073, 0.5724], ["O", "4a", 0, 0.2922, 0.2646], ["O", "4a", 0, 0.4494, 0.6687], ["O", "8b", 0.1472, 0.245, 0.7129], ["O", "8b", 0.1595, 0.011, 0.2667]], "relaxed_in": "r²SCAN", "starting_structure": "a guess, made by putting other elements into another crystal's structure, and relaxing or resizing it with learned potentials"}, "ground_state": {"method": "r²SCAN", "program": "our DFT code", "energy_above_hull_meV_per_atom": 0, "magnetic_order": "ferromagnetic"}, "notes_on_the_results": {"notes": ["Within 1.5 eV of the Fermi level the density of states, per eV and atom and averaged over about 0.1 eV, is highest (3.31) at −0.45 eV. It stays above half of that from −0.72 to −0.28 eV. Unaveraged, it is under 0.002, as in a gap or a very light band, from about −2.63 to −1.08 eV.", "The remaining notes are on the crystal's structure and ground state.", "Its Eu has a moment of about 6 μB, which marks it as trivalent, or nearly so. The real trivalent ion has no moment in its ground state, since its orbital moment, which is left out here, cancels its spin. r²SCAN also puts its one empty majority-spin 4f level at or just above the Fermi level, which closes any real gap or makes it far too narrow.", "r²SCAN puts europium's filled 4f states too high, which often closes a gap, and then makes its magnetic order unreliable. In that functional the crystal's electrons nearly fill whole bands, so the real one may well be a semiconductor."]}, "run_times": {"this_property": ["Our DFT code, r²SCAN single point with density of states (20 atoms, 175 k-points, 972-point k-mesh for the density of states, spin-polarised): 6.3 min on 16 vCPUs (Intel Xeon)."]}}